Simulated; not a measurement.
{"formula": "SiC", "space_group": "R3m", "property": "point defect", "of": {"defect": "interstitial H"}, "method": {"name": "HSE06 supercell at one k-point, with the atoms held where r²SCAN left them after a search in PBEsol, and corrected for its size", "program": "VASP 6.6.1, with our DFT code for the band gap and the permittivities, and pydefect 0.10.1 for the correction", "known_error": "Hydrogen's levels were 0.09 eV from measured ones on average in eight semiconductors."}, "notes": ["Charges from +1 to −1 were calculated, in a supercell of 144 atoms whose images lie 9.2 Å apart. There, at one mean-value k-point, away from Γ, VASP relaxed twelve defect structures with PBEsol, and then, with r²SCAN, the best at each charge that the defect held. A relaxation stops, often at its first step in the second functional, once it is predicted to gain under 4 meV more in the first or 8 meV in the second, and that gain is counted. One that runs out of steps may have up to 50 meV left. The size correction (after Kumagai and Oba) uses a static permittivity of 9.8 to 10.1 by axis.", "Only its likeliest places were calculated, so a lower one may have been missed. Only the nearest neighbours are listed, so longer bonds may be left out.", "The remaining notes are on the crystal's structure and ground state.", "The gap in r²SCAN is typically 20 to 30% too narrow, by our tests."], "caution": "Some of these results are doubtful; see the notes after them.", "values": {"host_band_gap_eV": 2.61, "stable_charges": [1, -1], "transition_levels": [{"charges": "+1/-1", "above_valence_band_eV": 1.88, "below_conduction_band_eV": 0.73}]}, "structure": {"cell": {"a": 3.079, "c": 60.41}, "sites": [["Si", "3a", 0, 0, 0], ["Si", "3a", 0, 0, 0.0834], ["Si", "3a", 0, 0, 0.2083], ["Si", "3a", 0, 0, 0.2917], ["Si", "3a", 0, 0, 0.4584], ["Si", "3a", 0, 0, 0.5833], ["Si", "3a", 0, 0, 0.7084], ["Si", "3a", 0, 0, 0.8333], ["C", "3a", 0, 0, 0.0312], ["C", "3a", 0, 0, 0.1146], ["C", "3a", 0, 0, 0.2395], ["C", "3a", 0, 0, 0.3229], ["C", "3a", 0, 0, 0.4896], ["C", "3a", 0, 0, 0.6147], ["C", "3a", 0, 0, 0.7397], ["C", "3a", 0, 0, 0.8646]], "relaxed_in": "r²SCAN", "starting_structure": "a measured one from the Crystallography Open Database"}, "ground_state": {"method": "r²SCAN", "program": "our DFT code", "energy_above_hull_meV_per_atom": 0, "magnetic_order": "none"}, "notes_on_the_results": {"notes": ["VASP then ran HSE06 on three of the defect's structures and on the perfect cell, with the atoms held. Those are the states that were stable in r²SCAN or might become so, and the hybrid hasn't tested any other charge. The valence-band top is the perfect cell's highest level, moved by r²SCAN's step from its k-point to the true top, and the gap of 2.6 eV is HSE06's by our DFT code.", "As the Fermi level rises through the gap, the defect's charge goes from +1 to −1. (+1/−1) lies 1.88 eV above the valence-band top and 0.73 eV below the conduction-band bottom. It takes more than one electron at once (negative U), and there the charge 0 lies 0.66 eV higher.", "Counting from the valence-band top, the study from r²SCAN's energies, in the same gap, has (+1/−1) at 1.88 eV.", "At a charge of +1, it has 1 C at 1.11 Å. At a charge of −1, it has 4 Si at 1.78 to 1.83 Å.", "HSE06 often makes so wide a gap too narrow, by a few tenths of an eV or, in the widest, by over 2 eV, so levels may lie further from one edge or both than is given, and one just inside the true gap may be missed."]}, "run_times": {"this_property": ["Our DFT code, r²SCAN single point (16 atoms, 64 k-points): 6 s on 4 vCPUs (Intel Xeon 6975P-C).", "Our DFT code, HSE06 single point with band energies (16 atoms, 64 k-points, bands at 1 k-point): 32 s on 16 vCPUs (Intel Xeon).", "Our DFT code, r²SCAN single point with band energies (16 atoms, 121 k-points, bands at 4 k-points): 5 s on 4 vCPUs (AMD EPYC 9R45).", "Our DFT code, r²SCAN DFPT Γ-point phonons, permittivity and Born charges with their ground state (16 atoms, 64 k-points, further k-points of its own for the field's response): 25 s on 16 vCPUs (AMD EPYC).", "pydefect, finite-size charge corrections, 14 runs: 2 to 3 s each on 4 vCPUs (AMD EPYC), summing to 39 s.", "Its runs, timed or not, include those on the perfect crystal, and the semilocal search for the defect's structures."]}}